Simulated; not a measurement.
{"formula": "Sc6Mg7", "space_group": "R-3m", "property": "relaxed structure and formation energy", "method": {"name": "r²SCAN", "program": "dft", "known_error": "On alloys and other crystals with few anions or none in our tests, it missed measured formation enthalpies by 0.05 eV per atom and volumes by 1.5% on average. Its competing phases and elements may have used any of our builds. Put on one zero, their energies agreed within 0.13 meV per atom in nine of ten, but about one magnetic run in fifty ended in another state."}, "notes": ["A learned potential took the relaxation's first steps, and DFT finished it. No distortion of lower symmetry was looked for, except any that an order of spins or orbitals brings, so the crystal may be unstable against one.", "The hull is built from a list of measured and predicted phases of these elements, in the same method. Most of those were relaxed by a learned potential and then loosely by DFT, which in a few left the potential's cell as it was.", "In our tests the cohesive energies of 22 transition metals missed by 0.4 eV per atom on average, and a compound carries its elements' errors in proportion.", "The states at the Fermi level are averaged over about 0.1 eV.", "A label such as Sc1 counts that element's sites, in the structure's order.", "The formation energy is relative to hcp Sc (ferromagnetic in r²SCAN, unlike the real metal; the moments lower that metal by about 40 meV per Sc atom) and hcp Mg.", "Our list of phases has no other structure of this formula, so none was compared."], "structure": {"cell": {"a": 5.792, "c": 31.765}, "sites": [["Sc", "6c", 0, 0, 0.1654], ["Sc", "6c", 0, 0, 0.3494], ["Sc", "6c", 0, 0, 0.4545], ["Mg", "3a", 0, 0, 0], ["Mg", "18h", 0.1644, 0.8356, 0.743]], "relaxed_in": "r²SCAN", "before_relaxation": {"source": "a calculated one from the Alexandria database", "space_group": "R-3m", "cell": {"a": 5.808, "c": 31.575}, "sites": [["Sc", "6c", 0, 0, 0.1659], ["Sc", "6c", 0, 0, 0.3482], ["Sc", "6c", 0, 0, 0.4538], ["Mg", "3a", 0, 0, 0], ["Mg", "18h", 0.1645, 0.8355, 0.7432]]}}, "values": {"formation_energy_eV_per_atom": 0.037, "energy_above_hull_meV_per_atom": 75, "cohesive_energy_eV_per_atom": 2.74, "band_gap_eV": 0.0, "states_at_fermi_level_per_eV_per_atom": 1.18, "unenhanced_sommerfeld_coefficient_mJ_per_K2_per_mol_of_atoms": 2.77, "density_g_per_cm3": 2.37, "volume_Å3_per_atom": 23.66, "magnetic_order": "none", "dimensions_of_bonding": 3, "is_polar": false, "nearest_neighbours_Å": {"Mg–Mg": 2.86, "Sc–Sc": 2.89, "Sc–Mg": 3.23}, "neighbours": {"Sc1": "6 Mg (3 at 3.30 and 3 at 3.34 Å) and 9 Sc (3 at 3.34, 3 at 3.63 and 3 at 3.66 Å)", "Sc2": "4 Sc (1 at 3.34 and 3 at 3.50 Å) and 12 Mg (3 at 3.37, 3 at 3.38 and 6 at 3.47 Å)", "Sc3": "8 Sc (1 at 2.89 and 7 at 3.34 to 3.66 Å) and 6 Mg at 3.23 Å", "Mg1": "6 Mg at 2.96 Å and 6 Sc at 3.38 Å [icosahedron]", "Mg2": "5 Mg (2 at 2.86, 2 at 2.93 and 1 at 2.96 Å) and 7 Sc at 3.23 to 3.47 Å [icosahedron]"}, "lowest_mixture_of_other_formulas": [{"formula": "ScMg", "space_group": "Pm-3m", "share_of_atoms": 0.846, "formation_energy_eV_per_atom": -0.039, "structure_is_from": "the Materials Project"}, {"formula": "ScMg3", "space_group": "P6_3/mmc", "share_of_atoms": 0.154, "formation_energy_eV_per_atom": -0.033, "structure_is_from": "the Materials Project"}], "energy_above_that_mixture_meV_per_atom": 75}, "notes_on_the_results": {"notes": ["Weak moments appear on a coarse mesh of k-points, but not on the finest."]}, "run_times": {"relaxation_and_ground_state": ["The learned potential PET-MAD, first guess at the structure, which DFT may not use (13 atoms): 10 s on 4 vCPUs (Intel Xeon).", "r²SCAN single point, 17 runs (13 atoms): from 10 s (108 k-points, light settings) to 52 s (108 k-points, spin-polarised, light settings) on 4 vCPUs (Intel Xeon), summing to 9.4 min.", "r²SCAN single point, 2 runs (13 atoms, 338 k-points, spin-polarised): 17 to 49 s each on 16 vCPUs.", "r²SCAN relaxation, 2 runs (13 atoms, 196 k-points, spin-polarised): 28 s (4 steps) and 72 s (5 steps) on 16 vCPUs (Intel Xeon).", "r²SCAN single point with band energies (13 atoms, 196 k-points, bands at 98 k-points): 16 s on 16 vCPUs (Intel Xeon).", "Together these used 87 vCPU-minutes."]}}